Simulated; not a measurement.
{"property": "binding energies and charge levels of a defect pair", "host": "SiGe, ordered as zinc blende (the real alloy is random)", "formula": "SiGe", "space_group": "F-43m", "defect": "B on a site of Si next to a vacancy of Si", "symbol": "B_Si–v_Si", "method": "The defects' values and the gaps are calculated by DFT, and not measured. The main ones are the hybrid HSE06's, with r²SCAN's beside them where those were obtained. The program is the DFT code (and for some runs version 0.2.0), a plane-wave PAW code, at 420 eV, with one mean-value k-point in each supercell. In every functional the cell is held at r²SCAN's lattice, and the host's sites and the distances between them are r²SCAN's. At each charge r²SCAN relaxed many starts in the small cell (sites, bonds made or broken, spins and random moves), and the best of those in the main cell. HSE06 then relaxed the best few at the charges that might be stable, with further starts where a carrier might settle on one atom. In the main cell the lowest states' energies add r²SCAN's change from that k-point to a 2×2×2 mesh. Charged cells have Kumagai and Oba's correction (Phys. Rev. B 89, 195205), by our own code, with the static permittivity. Band edges are the perfect crystal's in the same functional, a hybrid's from a coarse mesh plus r²SCAN's change to a fine one, and they aren't shifted to the measured gap. As a check of the size, r²SCAN's lowest structures were relaxed again in the large cell. There is no spin–orbit coupling, dispersion term or vibrational energy. Each run's spin is collinear and fixed. Open shells with no net spin were tried only on dangling bonds in a covalent crystal, or where some moments had turned over by themselves. Holes on separate anions were mostly tried only with parallel spins, so their net spin is undecided.", "known_error": "Against 60 measured levels of pairs, most of them in Si and none a deep one in an oxide, this method's HSE06 missed by 0.09 eV on average and by at most 0.42, so close levels or spins may be in the wrong order, and 14 of the 60 came out metastable or at or beyond a band's edge. Against 18 measured binding energies HSE06 missed by 0.21 eV on average and by at most 0.74, nearly always binding too strongly. Other functionals' values weren't checked against measurements. Levels in wide-gap oxides and nitrides are probably less sure, since they move with the share of exact exchange. The large cell moved about 95% of r²SCAN's levels and bindings by 0.09 eV or less, though it tends to move a layered host's further. Searching 61 defects again, with three times the random moves, found a lower state in HSE06 for 5 of them, by 0.2 to 0.5 eV, and at 7 of 183 stable charges.", "definitions": "The two parts are nearest neighbours of their kinds of site, and an interstitial lies beside its partner or on an atom beside it. A binding energy is the separate parts' energy less the pair's, so it's positive where they attract. At a fixed charge the parts share it in the cheapest way that their counted states allow, which may leave a hole (h⁺) or an electron (e⁻) to the crystal. At a given Fermi level each has its own stable charge, and electrons come and go at that level. A neutral defect is the lowest of its neutral state and its charged ones with their carriers given to the crystal, at the band's edge or self-trapped. Each charge has the lowest sites, shape and spin that were found for it, so a level may join states on unlike sites. Levels are thermodynamic. Stable charges, structures and unlabelled values are HSE06's. A level at or just beyond an edge is of a localised state, and may lie inside the real gap, above all where HSE06's is too narrow. Another functional's values are for the same charges, from its own valence band, and may lie outside its own gap. They're left out where no such state was obtained in it, or its lowest isn't counted. A state isn't counted if a carrier has over 30% of its weight spread on the far half of the atoms, so shallow, hydrogen-like levels are missing, and such a donor or acceptor shows as charged across the gap. Nor is one in which the host breaks down at an extreme charge, by joining its anions with more holes than the parts bring or by further atoms leaving their sites, though most that have a milder charge's shape do count, as do most pairs with v_O at +2. Such states weren't searched in full. A state's energy is its cell's less the perfect cell's, with its electrons exchanged at the valence band's top and no reservoir for its atoms. Its nearest atoms are in Å from its middle. An atom's moment is the spin in its share of the cell, which can be a neighbour's dangling bond's. A small v is a vacancy.", "notes_with_values_in_HSE06_unless_they_name_another_method": ["Some of these results are doubtful; see the notes after them."], "band_gap_eV": {"HSE06": 1.1, "r2SCAN": 0.77}, "binding_energies": {"at_fixed_charge": [{"reaction": "B_Si(-1) + v_Si(+1) + h⁺ → B_Si–v_Si(+1)", "binding_eV": {"HSE06": 0.6}}, {"reaction": "B_Si(-1) + v_Si(+1) → B_Si–v_Si(0)", "binding_eV": {"HSE06": 0.45, "r2SCAN": 0.34, "r2SCAN_in_the_large_cell": 0.33}}, {"reaction": "B_Si(-1) + v_Si(0) → B_Si–v_Si(-1)", "binding_eV": {"HSE06": 0.2, "r2SCAN": 0.14, "r2SCAN_in_the_large_cell": 0.13}}, {"reaction": "B_Si(-1) + v_Si(-1) → B_Si–v_Si(-2)", "binding_eV": {"HSE06": -0.26, "r2SCAN": -0.23, "r2SCAN_in_the_large_cell": -0.2}}, {"reaction": "B_Si(-1) + v_Si(-2) → B_Si–v_Si(-3)", "binding_eV": {"HSE06": -0.41, "r2SCAN": -0.41, "r2SCAN_in_the_large_cell": -0.41}}], "by_fermi_level_in_HSE06": [{"fermi_level": "the valence band's top", "reaction": "B_Si(-1) + v_Si(+1) → B_Si–v_Si(+1) + e⁻", "binding_eV": {"HSE06": 0.6}}, {"fermi_level": "mid-gap", "reaction": "B_Si(-1) + v_Si(-1) → B_Si–v_Si(-1) + e⁻", "binding_eV": {"HSE06": 0.02}}, {"fermi_level": "the conduction band's bottom", "reaction": "B_Si(-1) + v_Si(-3) → B_Si–v_Si(-3) + e⁻", "binding_eV": {"HSE06": -0.46}}], "between_neutral_defects_in_HSE06": {"binding_eV": {"HSE06": 0.59}, "with_their_carriers_in_the_crystal": ["B_Si(-1)"]}}, "stable_charges_in_HSE06": [1, 0, -1, -2, -3], "charge_transition_levels": [{"transition": "(+1/0)", "above_valence_band_eV": {"HSE06": 0.14, "r2SCAN": -0.02, "r2SCAN_in_the_large_cell": 0.03}, "below_conduction_band_in_HSE06_eV": 0.95}, {"transition": "(0/-1)", "above_valence_band_eV": {"HSE06": 0.39, "r2SCAN": 0.23, "r2SCAN_in_the_large_cell": 0.26}, "below_conduction_band_in_HSE06_eV": 0.71}, {"transition": "(-1/-2)", "above_valence_band_eV": {"HSE06": 0.83, "r2SCAN": 0.6, "r2SCAN_in_the_large_cell": 0.57}, "below_conduction_band_in_HSE06_eV": 0.26}, {"transition": "(-2/-3)", "above_valence_band_eV": {"HSE06": 1.0, "r2SCAN": 0.82, "r2SCAN_in_the_large_cell": 0.84}, "below_conduction_band_in_HSE06_eV": 0.09}], "parts_alone": {"B_Si": {"stable_charges_in_HSE06": [-1], "charge_transition_levels": []}, "v_Si": {"stable_charges_in_HSE06": [1, 0, -1, -2, -3], "charge_transition_levels": [{"transition": "(+1/0)", "above_valence_band_eV": {"HSE06": 0.14, "r2SCAN": 0.04, "r2SCAN_in_the_large_cell": 0.07}, "below_conduction_band_in_HSE06_eV": 0.96}, {"transition": "(0/-1)", "above_valence_band_eV": {"HSE06": 0.37, "r2SCAN": 0.22, "r2SCAN_in_the_large_cell": 0.24}, "below_conduction_band_in_HSE06_eV": 0.73}, {"transition": "(-1/-2)", "above_valence_band_eV": {"HSE06": 0.86, "r2SCAN": 0.65, "r2SCAN_in_the_large_cell": 0.63}, "below_conduction_band_in_HSE06_eV": 0.24}, {"transition": "(-2/-3)", "above_valence_band_eV": {"HSE06": 1.04, "r2SCAN": 0.86, "r2SCAN_in_the_large_cell": 0.86}, "below_conduction_band_in_HSE06_eV": 0.06}], "levels_at_or_just_beyond_an_edge_in_HSE06": [{"transition": "(+2/+1)", "above_valence_band_eV": {"HSE06": -0.06, "r2SCAN": -0.26, "r2SCAN_in_the_large_cell": -0.21}, "below_conduction_band_in_HSE06_eV": 1.16}]}}, "states": [{"method": "HSE06, with r²SCAN's change to the finer mesh in its energy", "charge": 1, "stable_for_fermi_levels_eV": [0.0, 0.14], "net_spin_μB": 0, "structure": "One B lies on a 4-fold site of Si, with 4 Ge at 2.06 to 2.19 Å. A 4-fold site of Si is empty, 3.95 Å from the B.", "energy_eV": {"HSE06": 1120.65}, "of_which_Kumagai_Oba_correction_eV": -0.008, "nearest_atoms": ["B 1.40 0.02 1.40", "Ge 0.37 -1.44 0.37", "Ge 0.14 1.21 2.64", "Ge 2.64 1.21 0.14", "Ge 2.64 -1.30 2.64", "Ge -2.74 -1.28 -2.74", "Ge -0.08 1.34 -2.76", "Ge -2.76 1.34 -0.08"]}, {"method": "HSE06, with r²SCAN's change to the finer mesh in its energy", "charge": 0, "stable_for_fermi_levels_eV": [0.14, 0.39], "net_spin_μB": 1, "structure": "One B lies on a 4-fold site of Si, with 4 Ge at 2.07 to 2.18 Å. A 4-fold site of Si is empty, 3.96 Å from the B. Its largest moments, in μB, are 0.47 on Ge.", "energy_eV": {"HSE06": 1120.792}, "of_which_Kumagai_Oba_correction_eV": 0, "nearest_atoms": ["B -1.40 1.40 -0.02", "Ge -0.33 0.33 1.38", "Ge -0.14 2.63 -1.23", "Ge -2.63 0.14 -1.23", "Ge 2.59 -0.18 -1.32", "Ge 0.17 -2.60 -1.32", "Ge -2.63 2.63 1.29", "Ge 2.76 -2.76 1.35"]}, {"method": "HSE06, with r²SCAN's change to the finer mesh in its energy", "charge": -1, "stable_for_fermi_levels_eV": [0.39, 0.83], "net_spin_μB": 2, "structure": "One B lies on a 4-fold site of Si, with 4 Ge at 2.08 to 2.18 Å. A 4-fold site of Si is empty, 3.95 Å from the B. Its largest moments, in μB, are 0.36 on Ge, 0.32 on Ge and 0.32 on Ge.", "energy_eV": {"HSE06": 1121.181}, "of_which_Kumagai_Oba_correction_eV": 0.165, "nearest_atoms": ["B -1.40 1.40 -0.03", "Ge -0.31 0.31 1.37", "Ge -0.13 2.62 -1.23", "Ge -2.62 0.13 -1.23", "Ge 0.14 -2.64 -1.21", "Ge 2.65 -0.13 -1.21", "Ge -2.63 2.63 1.28", "Ge 2.67 -2.67 1.25"], "next_state_found": {"method": "HSE06, with r²SCAN's change to the finer mesh in its energy", "higher_by_eV": {"HSE06": 0.12}, "net_spin_μB": 0, "structure": "One B lies on a 4-fold site of Si, with 4 Ge at 2.07 to 2.18 Å. A 4-fold site of Si is empty, 3.96 Å from the B."}}, {"method": "HSE06, with r²SCAN's change to the finer mesh in its energy", "charge": -2, "stable_for_fermi_levels_eV": [0.83, 1.0], "net_spin_μB": 1, "structure": "One B lies on a 4-fold site of Si, with 4 Ge at 2.09 to 2.15 Å. A 4-fold site of Si is empty, 3.96 Å from the B. Its largest moments, in μB, are 0.30 on Ge, 0.29 on Ge and -0.17 on Ge.", "energy_eV": {"HSE06": 1122.013}, "of_which_Kumagai_Oba_correction_eV": 0.495, "nearest_atoms": ["B -1.40 1.40 -0.03", "Ge 2.58 -2.58 1.16", "Ge -0.22 0.23 1.24", "Ge -2.62 0.13 -1.24", "Ge -0.13 2.62 -1.24", "Ge -2.62 2.62 1.27", "Ge 2.61 -0.11 -1.20", "Ge 0.11 -2.61 -1.20"], "next_state_found": {"method": "HSE06, with r²SCAN's change to the finer mesh in its energy", "higher_by_eV": {"HSE06": 0.0}, "net_spin_μB": 3, "structure": "One B lies on a 4-fold site of Si, with 4 Ge at 2.13 to 2.14 Å. A 4-fold site of Si is empty, 3.94 Å from the B. Its largest moments, in μB, are 0.50 on Ge, 0.34 on Ge, 0.34 on Ge and 0.33 on Ge."}}, {"method": "HSE06, with r²SCAN's change to the finer mesh in its energy", "charge": -3, "stable_for_fermi_levels_eV": [1.0, 1.1], "net_spin_μB": 0, "structure": "One B lies on a 4-fold site of Si, with 4 Ge at 2.10 to 2.15 Å. A 4-fold site of Si is empty, 3.95 Å from the B.", "energy_eV": {"HSE06": 1123.014}, "of_which_Kumagai_Oba_correction_eV": 0.991, "nearest_atoms": ["B -1.40 1.40 -0.03", "Ge 2.57 -2.57 1.13", "Ge 0.13 -2.55 -1.03", "Ge 2.56 -0.13 -1.03", "Ge -0.19 0.18 1.17", "Ge -2.62 0.12 -1.24", "Ge -0.12 2.62 -1.24", "Ge -2.61 2.61 1.26"], "next_state_found": {"method": "HSE06, with r²SCAN's change to the finer mesh in its energy", "higher_by_eV": {"HSE06": 0.04}, "net_spin_μB": 2, "structure": "One B lies on a 4-fold site of Si, with 4 Ge at 2.13 to 2.14 Å. A 4-fold site of Si is empty, 3.95 Å from the B. Its largest moments, in μB, are 0.47 on Ge, 0.26 on Ge and 0.24 on Ge."}}, {"method": "HSE06, with r²SCAN's change to the finer mesh in its energy", "charge": -4, "stable_for_fermi_levels_eV": null, "net_spin_μB": 1, "structure": "One B lies on a 4-fold site of Si, with 4 Ge at 2.13 to 2.14 Å. A 4-fold site of Si is empty, 3.94 Å from the B. Its largest moments, in μB, are 0.45 on Ge.", "energy_eV": {"HSE06": 1124.319}, "of_which_Kumagai_Oba_correction_eV": 1.654}], "search": {"charges_tried": [-5, -4, -3, -2, -1, 0, 1, 2, 3], "r2SCAN_relaxations_in_the_small_cell": 441, "r2SCAN_relaxations_in_the_main_cell": 90, "HSE06_relaxations": 15}, "host_crystal": {"lattice": "relaxed in r²SCAN", "primitive_cell_Å": ["2.7725 -2.7725 0.0000", "-2.7725 0.0000 -2.7724", "2.7725 2.7725 0.0000"], "atoms_Å": ["Ge 2.7725 2.7725 0.0000", "Si 1.3863 -1.3863 -1.3862"], "static_permittivity_in_r2SCAN_xx_yy_zz": [13.0, 13.0, 13.0], "supercells": {"small": {"atoms": 64, "nearest_image_Å": 11.1}, "main": {"atoms": 216, "nearest_image_Å": 16.6, "matrix": [[3, 6, 3], [3, 0, 3], [3, 0, -3]], "k_point": [0.23, -0.23, -0.25]}, "large": {"atoms": 512, "nearest_image_Å": 22.2}}}, "notes_on_the_results": {"notes_with_values_in_HSE06_unless_they_name_another_method": ["B_Si–v_Si(+1) is metastable: in r²SCAN the same atoms are 0.19 eV lower as another defect, which isn't counted and wasn't itself searched. There: One Ge lies on a 4-fold site of Si, with 1 B at 2.09 Å and 3 Ge at 2.47 to 2.48 Å. One B lies 0.56 Å from a 4-fold site of Ge, with 2 Si at 2.03 Å and 1 Ge at 2.09 Å. A 4-fold site of Si is empty, 3.76 Å from the Ge and 2.96 Å from the B. Those two atoms are 2.09 Å apart.", "B_Si–v_Si(-2) has another spin within 0.1 eV, so its spin is undecided.", "B_Si–v_Si(-3) is metastable: in r²SCAN the same atoms are 0.37 eV lower as another defect, which isn't counted and wasn't itself searched. There: One Ge lies on a 4-fold site of Si, with 4 Ge at 2.45 to 2.49 Å. One B lies on a 4-fold site of Ge, with 4 Si at 2.07 to 2.09 Å. A 4-fold site of Si is empty, 3.79 Å from the Ge and 6.08 Å from the B. Those two atoms are 4.56 Å apart.", "B_Si–v_Si(-3) has another spin within 0.1 eV, so its spin is undecided.", "In r²SCAN, at some Fermi levels, the atoms of B_Si–v_Si are lower as another defect of charge -3, which isn't counted. There: One Ge lies on a 4-fold site of Si, with 4 Ge at 2.45 to 2.49 Å. One B lies on a 4-fold site of Ge, with 4 Si at 2.07 to 2.09 Å. A 4-fold site of Si is empty, 3.79 Å from the Ge and 6.08 Å from the B. Those two atoms are 4.56 Å apart.", "B_Si(-1) is metastable: in r²SCAN the same atoms are 0.30 eV lower as another defect, which isn't counted and wasn't itself searched. There: One Ge lies 0.31 Å from a 4-fold site of Si, with 1 B at 2.16 Å and 3 Ge at 2.48 Å. One B lies on a 4-fold site of Ge, with 3 Si at 2.08 Å and 1 Ge at 2.16 Å. Those two atoms are 2.16 Å apart.", "v_Si(0) has another spin within 0.1 eV, so its spin is undecided.", "v_Si(-2) has another spin within 0.1 eV, so its spin is undecided."]}, "run_times": ["search of many r²SCAN relaxations, four at a time, in the small cell, 14 runs (63 to 64 atoms): 430 to 1,921 s each on 16 vCPUs (AMD EPYC).", "r²SCAN relaxation, in the main cell, 92 runs: 5 to 17 s each on one H100.", "HSE06 band edges, in the primitive cell (2 atoms): 12 s on 32 vCPUs (AMD EPYC).", "r²SCAN band edges, in the primitive cell, 2 runs (2 atoms): 7 to 19 s each on 32 vCPUs (AMD EPYC).", "HSE06 relaxation, in the main cell, 16 runs: 10 to 57 s each on one H100.", "r²SCAN single point, in the main cell on 2×2×2 k-points, 22 runs: 7 to 15 s each on one H100.", "r²SCAN single point, in the main cell, 10 runs: 4 to 7 s each on one H100.", "r²SCAN relaxation, in the large cell, 6 runs: 13 to 33 s each on one H100."]}